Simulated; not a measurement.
{"formula": "Ca2Ga7Ge", "space_group": "P-4m2", "property": "plasma frequency and Fermi velocity", "method": {"name": "r²SCAN", "program": "The DFT code and BoltzTraP2 26.3.1", "known_error": "In our tests on 28 metals, its plasma frequencies missed the measured ones by 13% in the median and were mostly too high, most of all in the magnets Fe and FeSn, at 1.7 and 2.6 times the measured."}, "notes": ["BoltzTraP2 interpolated the bands from 4464 irreducible k-points. The sums over the Fermi surface are at 300 K, without spin–orbit coupling. The plasma frequency is Drude's, unscreened. All electrons are taken to have one mean free path λ, which isn't calculated. Correlations that make electrons heavier are left out."], "values": {"plasma_frequency_eV": 5.37, "rms_fermi_velocity_1e5_m_per_s": 10.2, "resistivity_times_mean_free_path_1e-16_ohm_m2": 18.9, "lowest_plasma_frequency_eV": 2.12, "highest_plasma_frequency_eV": 6.4, "resistivity_times_mean_free_path_along_best_axis_1e-16_ohm_m2": 13.7, "resistivity_times_mean_free_path_along_worst_axis_1e-16_ohm_m2": 82.5}, "structure": {"cell": {"a": 4.404, "c": 10.407}, "sites": [["Ca", "2g", 0, 0.5, 0.2486], ["Ga", "1a", 0, 0, 0], ["Ga", "1b", 0.5, 0.5, 0], ["Ga", "1c", 0.5, 0.5, 0.5], ["Ga", "2g", 0, 0.5, 0.6321], ["Ga", "2g", 0, 0.5, 0.867], ["Ge", "1d", 0, 0, 0.5]], "relaxed_in": "r²SCAN", "starting_structure": "a calculated one from the Alexandria database"}, "ground_state": {"method": "r²SCAN", "program": "dft", "energy_above_hull_meV_per_atom": 47, "magnetic_order": "none"}, "notes_on_the_results": {"notes": ["The plasma frequency is 6.40 eV in the ab plane and 2.12 along c, with a root mean square of 5.37. On their own k-mesh, these sums have 0.21 states per eV and atom at the Fermi level.", "The resistivity times λ is 13.7 × 10⁻¹⁶ Ω m² in the ab plane and 82.5 along c, with a harmonic mean of 18.9."]}, "run_times": {"this_property": ["r²SCAN single point with band energies (10 atoms, 256 k-points, bands at 50 k-points): 26 s on 4 vCPUs (AMD EPYC).", "r²SCAN single point with band energies, 11 runs (10 atoms, 256 k-points): from 20 s (bands at 252 k-points) to 71 s (bands at 2,232 k-points) on 16 vCPUs (AMD EPYC), summing to 7.0 min.", "BoltzTraP2, band interpolation and Boltzmann transport, 5 runs (10 atoms, 6 bands): from 9 s (50 irreducible k-points) to 25 s (1,650 irreducible k-points) on 4 vCPUs (AMD EPYC), summing to 68 s.", "BoltzTraP2, band interpolation and Boltzmann transport (10 atoms, 6 bands, 4,464 irreducible k-points): 92 s on 32 vCPUs (AMD EPYC).", "Together these used 2.8 vCPU-hours."]}}